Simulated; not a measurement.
{"formula": "BiF3", "space_group": "Pnma", "property": "Seebeck coefficient against doping and temperature", "of": {"carriers": "holes"}, "method": {"name": "Boltzmann equation at a constant relaxation time, on HSE06's bands with spin–orbit coupling, as our own script fitted them to its levels and r²SCAN's", "program": "The DFT code and BoltzTraP2 26.3.1"}, "notes": ["BoltzTraP2 interpolated the bands from 208 k-points that symmetry leaves distinct, and misses further points near the edges by about 1 meV.", "Each mass is that of one parabolic band with as many holes and the same conductivity or Seebeck coefficient.", "The values without an axis are for grains of all orientations side by side.", "While one sign of carrier conducts, the coefficient depends on how the relaxation time changes with energy, and not on its length. The second set of values has scattering in proportion to the density of states, which in doped crystals missed measurements by more, nearly always falling short, and sometimes had the wrong sign.", "Doping only moves the Fermi level in the static crystal's bands, which is crude at 10²¹ per cm³. Phonon drag and polarons are left out, and whether the crystal can be so doped or so heated isn't calculated.", "The remaining notes are on the crystal's structure and ground state.", "Without spin–orbit coupling, the gap in r²SCAN of a compound of Pb, Bi or Po can be far wider than the real one, as it is in PbTe and Bi₂Te₃.", "With spin–orbit coupling a gap in r²SCAN is usually too narrow, so it needn't be nearer the real one than the gap without."], "caution": "Some of these results are doubtful; see the notes after them.", "structure": {"cell": {"a": 6.554, "b": 7.05, "c": 4.814}, "sites": [["Bi", "4c", 0.1373, 0.25, 0.0358], ["F", "4c", 0.4633, 0.25, 0.8759], ["F", "8d", 0.1641, 0.5593, 0.8592]], "relaxed_in": "r²SCAN", "starting_structure": "a calculated one from the Materials Project"}, "values": {"net_doping_per_cm3": [1e+18, 1e+19, 1e+20, 1e+21], "seebeck_coefficient_microvolt_per_K": {"300 K": [731, 532, 334, 138], "600 K": [793, 595, 397, 199], "900 K": [828, 629, 431, 232]}, "seebeck_coefficient_with_scattering_by_density_of_states_microvolt_per_K": {"300 K": [727, 529, 331, 133], "600 K": [780, 582, 383, 183], "900 K": [808, 610, 411, 211]}, "seebeck_coefficient_by_axis_microvolt_per_K": {"a": {"300 K": [726, 527, 329, 136], "600 K": [792, 594, 395, 198], "900 K": [829, 631, 432, 234]}, "b": {"300 K": [749, 551, 352, 150], "600 K": [808, 609, 411, 210], "900 K": [840, 641, 443, 243]}, "c": {"300 K": [722, 524, 325, 129], "600 K": [782, 584, 385, 188], "900 K": [814, 616, 418, 219]}}, "conductivity_over_relaxation_time_1e18_per_ohm_m_s": {"300 K": [0.0073, 0.073, 0.74, 8.0], "600 K": [0.0082, 0.083, 0.83, 8.7], "900 K": [0.0087, 0.087, 0.87, 8.9]}, "conductivity_over_relaxation_time_by_axis_1e18_per_ohm_m_s": {"a": {"300 K": [0.0076, 0.076, 0.76, 8.1], "600 K": [0.0083, 0.083, 0.83, 8.7], "900 K": [0.0087, 0.087, 0.87, 8.9]}, "b": {"300 K": [0.006, 0.06, 0.61, 7.3], "600 K": [0.0077, 0.077, 0.78, 8.5], "900 K": [0.0086, 0.086, 0.87, 9.1]}, "c": {"300 K": [0.0084, 0.084, 0.84, 8.7], "600 K": [0.0087, 0.087, 0.87, 8.8], "900 K": [0.0086, 0.086, 0.86, 8.6]}}, "fermi_level_below_the_valence_band_top_eV": {"300 K": [-0.16, -0.1, -0.04, 0.04], "600 K": [-0.36, -0.24, -0.12, 0.02], "900 K": [-0.58, -0.4, -0.22, -0.02]}, "conductivity_mass_in_electron_masses": {"300 K": [3.9, 3.8, 3.8, 3.5], "600 K": [3.4, 3.4, 3.4, 3.3], "900 K": [3.3, 3.3, 3.2, 3.2]}, "seebeck_mass_in_electron_masses": {"300 K": [6.3, 6.3, 6.2, 5.4], "600 K": [5.1, 5.1, 5.1, 4.7], "900 K": [4.4, 4.4, 4.4, 4.2]}, "highest_power_factor_over_relaxation_time_1e10_W_per_m_K2_s": {"300 K": 15, "600 K": 34, "900 K": 48}, "doping_at_that_power_factor_per_cm3": {"300 K": 8e+20, "600 K": 1e+21, "900 K": 1e+21}, "seebeck_coefficient_at_that_power_factor_microvolt_per_K": {"300 K": 153, "600 K": 199, "900 K": 232}, "gap_of_these_bands_eV": 5.03}, "ground_state": {"method": "r²SCAN", "program": "dft", "energy_above_hull_meV_per_atom": 0, "magnetic_order": "none"}, "notes_on_the_results": {"notes": ["The bands are r²SCAN's, corrected by a fit to HSE06's own levels at 39 k-points. Near the edges the fit misses a point that is left out of it by about 2 meV, on average.", "The bands have a gap of 5.03 eV, against a gap of 4.22 eV in r²SCAN with spin–orbit coupling.", "Within 0.3 eV of their top, the valence bands have maxima at a point near k = (0.17, 0, 0) (one valley). Here k is in the reciprocal axes of the conventional cell. Valleys with a barrier of under 15 meV between them count as one.", "The highest power factor is sought among the dopings of 10¹⁷ to 10²¹ per cm³ that give the coefficient the carriers' own sign, and leave the Fermi level within 0.5 eV of the gap. At 600 and 900 K it is still rising at one of those limits."], "on_the_method": {"known_error": "In our only tests with gaps over 1 eV in r²SCAN, on three oxides and TiCoSb, whose gaps reach 2.2 eV, it fell short of all 14 measured coefficients, typically by a third."}}, "run_times": {"this_property": ["r²SCAN+SOC single point with band energies, 4 runs (16 atoms, 48 k-points): from 12 s (bands at 9 k-points) to 64 s (bands at 101 k-points) on 16 vCPUs, summing to 2.2 min.", "Gaussian-process model of a hybrid's correction to the bands, 3 runs: 1 s each on 4 vCPUs (AMD EPYC), summing to 3 s.", "HSE06+SOC single point with band energies, 2 runs (16 atoms, 16 k-points, light settings): 1.7 min (bands at 12 k-points) and 3.3 min (bands at 18 k-points) on 16 vCPUs (AMD EPYC).", "BoltzTraP2, band interpolation and Boltzmann transport (16 atoms, 8 bands, 208 irreducible k-points): 4 s on 4 vCPUs (AMD EPYC).", "BoltzTraP2, band interpolation and search for valleys (16 atoms, 8 bands, 208 irreducible k-points): 2 s on 4 vCPUs (AMD EPYC).", "Together these used 1.9 vCPU-hours."]}}